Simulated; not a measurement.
{"formula": "Y4ZnInO", "space_group": "Cmcm", "property": "plasma frequency and Fermi velocity", "method": {"name": "r²SCAN", "program": "The DFT code and BoltzTraP2 26.3.1", "known_error": "In our tests on 28 metals, its plasma frequencies missed the measured ones by 13% in the median and were mostly too high, most of all in the magnets Fe and FeSn, at 1.7 and 2.6 times the measured."}, "notes": ["BoltzTraP2 interpolated the bands from 268 irreducible k-points. The sums over the Fermi surface are at 300 K, without spin–orbit coupling. The plasma frequency is Drude's, unscreened. All electrons are taken to have one mean free path λ, which isn't calculated. Correlations that make electrons heavier are left out."], "structure": {"cell": {"a": 6.524, "b": 15.747, "c": 6.543}, "sites": [["Y", "4c", 0, 0.0678, 0.25], ["Y", "4c", 0, 0.4175, 0.25], ["Y", "8d", 0.25, 0.25, 0], ["Zn", "4c", 0, 0.8788, 0.25], ["In", "4c", 0, 0.6119, 0.25], ["O", "4c", 0, 0.2555, 0.25]], "relaxed_in": "r²SCAN", "starting_structure": "a calculated one from the Alexandria database"}, "values": {"plasma_frequency_eV": 1.84, "rms_fermi_velocity_1e5_m_per_s": 2.67, "resistivity_times_mean_free_path_1e-16_ohm_m2": 42.1, "lowest_plasma_frequency_eV": 1.62, "highest_plasma_frequency_eV": 2.07, "resistivity_times_mean_free_path_along_best_axis_1e-16_ohm_m2": 35.7, "resistivity_times_mean_free_path_along_worst_axis_1e-16_ohm_m2": 51.6}, "ground_state": {"method": "r²SCAN", "program": "dft", "energy_above_hull_meV_per_atom": 93, "magnetic_order": "none"}, "notes_on_the_results": {"notes": ["The plasma frequency is 2.07 eV along b, 1.79 along c and 1.62 along a, with a root mean square of 1.84. On their own k-mesh, these sums have 0.44 states per eV and atom at the Fermi level.", "The resistivity times λ is 35.7 × 10⁻¹⁶ Ω m² along b, 42.1 along c and 51.6 along a, with a harmonic mean of 42.1."]}, "run_times": {"this_property": ["r²SCAN single point with band energies, 5 runs (14 atoms, 144 k-points): from 14 s (bands at 42 k-points) to 44 s (bands at 320 k-points) on 16 vCPUs (Intel Xeon), summing to 2.4 min.", "BoltzTraP2, band interpolation and Boltzmann transport, 3 runs (14 atoms, 7 bands): from 2 s (42 irreducible k-points) to 2 s (268 irreducible k-points) on 4 vCPUs (AMD EPYC), summing to 6 s.", "Together these used 38 vCPU-minutes."]}}